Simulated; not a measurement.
{"formula": "LaMgRh2Ga2", "space_group": "P-3m1", "property": "electric field gradients and quadrupole couplings", "method": {"name": "r²SCAN", "program": "dft", "known_error": "In our tests on 74 crystals, 83 quadrupole couplings of various elements lay typically 10% from the measured ones, and within 25% four times in five, though small ones can be far off."}, "notes": ["The gradients are for atoms at rest. Vzz is the tensor's principal value of largest size. A coupling is the size of eQVzz/h, for the isotope's tabulated quadrupole moment Q (Stone, IAEA, INDC(NDS)-0833, 2021)."], "caution": "Some of these results are doubtful; see the notes after them.", "values": {"sites": {"La": {"Vzz_1e21_V_per_m2": -3.59, "asymmetry": 0.0, "isotope": "139La", "quadrupole_coupling_size_MHz": 17.9, "highest_NQR_line_MHz": 3.84}, "Mg": {"Vzz_1e21_V_per_m2": 1.7, "asymmetry": 0.0, "isotope": "25Mg", "quadrupole_coupling_size_MHz": 8.18, "highest_NQR_line_MHz": 2.45}, "Rh": {"Vzz_1e21_V_per_m2": 2.18, "asymmetry": 0.0}, "Ga": {"Vzz_1e21_V_per_m2": 3.45, "asymmetry": 0.0, "Vzz_axis": "along c (towards a neighbouring Rh)", "isotope": "69Ga", "quadrupole_coupling_size_MHz": 14.3, "highest_NQR_line_MHz": 7.13}}}, "structure": {"cell": {"a": 4.331, "c": 7.032}, "sites": [["La", "1a", 0, 0, 0], ["Mg", "1b", 0, 0, 0.5], ["Rh", "2d", "1/3", "2/3", 0.3458], ["Ga", "2d", "1/3", "2/3", 0.7075]], "relaxed_in": "r²SCAN", "starting_structure": "a calculated one from the Alexandria database"}, "ground_state": {"method": "r²SCAN", "program": "dft", "energy_above_hull_meV_per_atom": 1, "magnetic_order": "none"}, "notes_on_the_results": {"notes": ["By Löwdin's projections, Ga's p orbital along the axis of Vzz holds 0.77 electrons, and the two across it 0.84 each on average. These counts move charge from anions to cations, so they compare only between sites with like neighbours, and to about 0.03 electron. In our tests an imbalance of under 0.2 electron followed the gradient poorly.", "At La, Mg and Rh, a coarser mesh of k-points may change the gradient by up to a quarter, or by 0.04 × 10²¹ V/m² where it is small."]}, "run_times": {"this_property": ["r²SCAN single point with electric field gradients (6 atoms, 3,600 k-points): 14 s on 16 vCPUs (AMD EPYC).", "r²SCAN single point with electric field gradients (6 atoms, 2,025 k-points): 27 s on 4 vCPUs (AMD EPYC).", "r²SCAN single point (6 atoms, 972 k-points): 26 s on 4 vCPUs (AMD EPYC).", "Together these used 7.3 vCPU-minutes."]}}